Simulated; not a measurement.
{"film": "amorphous TeO₂", "guest": "Os", "method": "Plane-wave PAW DFT in our DFT code, at Γ, in fixed periodic cells with one added atom of the guest. Many starts were proposed by a learned potential, and r²SCAN found every structure here, with a cutoff of 330 eV, coarse grids and a held total spin. Energies are single points at those structures, with a free spin and the program's search for lower electronic states, in r²SCAN, r²SCAN+rVV10 and PBEsol at 570 eV, and in HSE06 and DD-PBE0 at 510 eV. (The cutoffs are smooth, and the program's warnings quote their upper ends, 10% higher.) Another method may prefer another site, spin or path than r²SCAN's. DD-PBE0 is PBE0 with 1/ε∞ of exact exchange, here 0.22. A full shell with a wide gap was tested for a magnetic state only in r²SCAN. There is no spin–orbit coupling, and no thermal or zero-point term. A cell's highest filled and lowest empty Kohn–Sham levels are given where they lie at the guest, shifted for its images, which can put them outside the gap.", "cells": "The film is modelled by 6 periodic cells, with no surface, which were chosen from 8 for a low energy and a wide gap. First the learned potential PET-MAD-S 1.6 quenched them from the melt at a median rate of about 50 K/ps, with springs to keep hot anions from pairing. r²SCAN, in an earlier build of our DFT code, then aged each by keeping whichever of over 100 local disturbances lowered it, and r²SCAN+rVV10 relaxed it to zero stress. This record uses 2 of them.", "check_against_measurements": "We found no measured energy of solution or charge level to check these against. Ten ions' bonds in silica, two silicate glasses and As₂Se₃ were a mean of 3.7% from those in X-ray absorption, and mostly too long, which missed our mark of 3%. The measured ions have compensating charges nearby, which these lack, and six are in a glass of another composition.", "known_errors": "Cells scatter by a median 0.14 eV, and in 10 trials another seed's first search moved the stablest energy by a mean of 0.15 eV (each about 6% of a typical one), and at worst by 0.65 eV. In cells four times as large, 9 energies at charge +1 moved by a mean of 0.02 eV (about 1%), 16 at +2 by 0.10 eV (2%), and 10 at higher charges by 0.25 eV (5%), and at worst by 0.53 eV. About a tenth of charged sites have a potential that is centred away from the guest, and can be further off. VASP's r²SCAN, at the same structures, differed from 21 energies of solution by a mean of 0.04 eV (1.5%). A search twice as hard found a site over 0.1 eV lower for 16 of 81 charges, and ended that much higher for 3. Real films have rarer and deeper sites, and other defects, than a few small cells do, and their density may differ.", "film_alone": {"atoms_in_a_cell": {"O": 68, "Te": 34}, "density_g_per_cm3": 5.61, "r²SCAN_permittivity_at_Γ_as_a_median_of_three_cells": {"static": 24.56, "optical": 4.49}, "gap_at_Γ_eV": {"r²SCAN": 3.12, "r²SCAN+rVV10": 3.09, "PBEsol": 2.74, "HSE06": 3.91, "DD-PBE0": 4.42}}, "definitions": "An energy of solution is that of moving one atom from its own crystal (hcp Os, relaxed in each semilocal method on a dense mesh), or from the vacuum, to the lowest site found in a cell. Any electrons go to or from the middle of that method's gap. A real contact sets another Fermi level, and each eV higher adds the charge × 1 eV, so a negative energy needn't mean that the metal dissolves. A charge is the whole cell's, and needn't be the guest's oxidation state. Its images are corrected by Kumagai and Oba's scheme. Charges from −1 to +4 were tried. A learned potential relaxed over 100 starts in a cell, in its voids and its bonds, and at each charge r²SCAN relaxed the lowest few and some others. In cell 1 r²SCAN also started from low sites found there for Ru, Rh and Cu. In cell 2 r²SCAN also started from low sites found there for Hf, Au and Ta. The guest replaces no atom, so a slow reaction with the film could end lower. A charge has values only if r²SCAN leaves no loose electron, hole or spin in the film in at least half of the cells, though the film's own bonds may take up or give a pair of electrons. A level under 0 or over the gap lies in a band. Two of the film's atoms count as bonded up to 0.33 Å over their covalent radii's sum, unless both are Si, Ge, B or P and they share two or more N, O or C neighbours. A bond is listed as broken or made only if their distance also changes by over 0.5 Å, and a metal's contacts with metals, Si or Ge aren't listed.", "stablest_charge_at_mid-gap": {"r²SCAN": "+1", "r²SCAN+rVV10": "+1", "PBEsol": "+2", "HSE06": "+3", "DD-PBE0": "+3"}, "its_mean_energy_of_solution_eV": {"from_its_crystal": {"r²SCAN": 1.64, "r²SCAN+rVV10": 1.59, "PBEsol": 1.61}, "from_the_free_atom": {"r²SCAN": -6.44, "r²SCAN+rVV10": -6.97, "PBEsol": -7.85, "HSE06": -6.0, "DD-PBE0": -6.02}}, "references'_moments_μB": {"the_free_atom": 4.0}, "mean_charge_levels_over_the_valence_edge_eV": {"r²SCAN": {"+4/+3": 1.24, "+3/+2": 1.48, "+2/+1": 1.52, "+1/−1": 1.85}, "r²SCAN+rVV10": {"+4/+3": 1.23, "+3/+2": 1.48, "+2/+1": 1.53, "+1/−1": 1.83}, "PBEsol": {"+4/+3": 1.01, "+3/+2": 1.35, "+2/+1": 1.53, "+1/0": 1.66, "0/−1": 1.82}, "HSE06": {"+4/+3": 1.73, "+3/+1": 1.96, "+1/−1": 2.46}, "DD-PBE0": {"+4/+3": 1.96, "+3/+1": 2.22, "+1/−1": 2.68}}, "methods_agree_on": {"the_stablest_charge": false, "the_sign_from_its_crystal": true, "the_sign_from_the_free_atom": true}, "by_charge": {"−1": {"mean_from_its_crystal_eV": {"r²SCAN": 2.23, "r²SCAN+rVV10": 2.17, "PBEsol": 2.52}, "mean_from_the_free_atom_eV": {"r²SCAN": -5.86, "r²SCAN+rVV10": -6.39, "PBEsol": -6.95, "HSE06": -4.97, "DD-PBE0": -5.05}, "r²SCAN_lowest_sites": {"cell 1": {"from_its_crystal_eV": 2.17, "charge_correction_in_that_eV": 0.01, "film's_bonds_changed": {"broken": {"Te–O": 15}, "made": {"Te–O": 11}}, "neighbours_Å": "O 1.89, O 2.02, O 2.05, O 2.05, O 2.13, Te 2.53", "guest's_Bader_charge_e": 1.73, "cell's_moment_μB": 3.0, "guest's_Hirshfeld_moment_μB": 1.68, "highest_filled_level": {"over_the_film's_valence_edge_eV": 1.28, "share_on_the_guest": 0.22}, "lowest_empty_level": {"over_the_film's_valence_edge_eV": 2.12, "share_on_the_guest": 0.53}, "atoms_within_3.6_Å_of_the_guest_xyz": "O -0.56 -1.66 0.71; O 1.54 -1.04 -0.80; O 1.16 1.45 -0.85; O -1.41 0.82 1.24; O 1.40 0.33 1.58; Te -1.55 -0.22 -1.98; Te 2.57 0.31 -1.69; O 0.41 2.79 1.60; Te -1.89 -1.91 2.20; Te 0.88 1.31 3.11; O -0.39 -1.36 3.25"}, "cell 2": {"from_its_crystal_eV": 2.29, "charge_correction_in_that_eV": 0.11, "film's_bonds_changed": {"broken": {"Te–O": 14}, "made": {"Te–O": 10}}, "neighbours_Å": "O 2.00, O 2.07, O 2.08, O 2.12, Te 2.51, Te 2.70", "guest's_Bader_charge_e": 1.16, "cell's_moment_μB": 1.0, "guest's_Hirshfeld_moment_μB": 0.77, "highest_filled_level": {"over_the_film's_valence_edge_eV": 1.33, "share_on_the_guest": 0.42}, "lowest_empty_level": {"over_the_film's_valence_edge_eV": 2.67, "share_on_the_guest": 0.62}, "atoms_within_3.6_Å_of_the_guest_xyz": "O -1.28 1.53 0.12; O 1.22 1.02 1.33; O -1.35 -0.73 -1.40; O 1.61 -1.37 -0.11; Te -1.25 -1.40 1.66; Te 1.71 0.79 -1.93; O 1.03 -0.85 -2.87; Te 0.95 2.93 1.28; O -2.66 -0.11 2.10; Te 2.85 -1.41 1.30; Te -2.60 1.77 1.55; O -1.00 -3.38 -0.32"}}}, "0": {"mean_from_its_crystal_eV": {"r²SCAN": 2.01, "r²SCAN+rVV10": 1.94, "PBEsol": 2.06}, "mean_from_the_free_atom_eV": {"r²SCAN": -6.08, "r²SCAN+rVV10": -6.63, "PBEsol": -7.4, "HSE06": -5.25, "DD-PBE0": -5.34}, "r²SCAN_lowest_sites": {"cell 1": {"from_its_crystal_eV": 1.82, "film's_bonds_changed": {"broken": {"Te–O": 27}, "made": {"Te–O": 27}}, "neighbours_Å": "O 1.96, O 1.98, O 2.01, O 2.15, O 2.17, O 2.32, Te 2.50", "guest's_Bader_charge_e": 1.56, "cell's_moment_μB": 0, "highest_filled_level": {"over_the_film's_valence_edge_eV": 1.37, "share_on_the_guest": 0.56}, "atoms_within_3.6_Å_of_the_guest_xyz": "O 0.96 0.09 1.71; O -1.21 1.53 0.36; O 1.44 1.26 -0.61; O 1.70 -1.29 -0.30; O -1.57 -0.71 1.32; O -1.00 0.10 -2.10; Te -1.10 -1.77 -1.37; Te -2.64 0.85 1.57; Te 3.21 0.62 -0.25; O -0.02 -3.33 -0.14; Te 0.25 -0.33 3.43"}, "cell 2": {"from_its_crystal_eV": 2.2, "film's_bonds_changed": {"broken": {"Te–O": 12}, "made": {"Te–O": 12}}, "neighbours_Å": "O 1.86, O 2.08, O 2.08, O 2.10, Te 2.60, Te 2.69", "guest's_Bader_charge_e": 1.36, "cell's_moment_μB": 2.0, "guest's_Hirshfeld_moment_μB": 1.24, "highest_filled_level": {"over_the_film's_valence_edge_eV": 1.07, "share_on_the_guest": 0.22}, "lowest_empty_level": {"over_the_film's_valence_edge_eV": 2.08, "share_on_the_guest": 0.44}, "atoms_within_3.6_Å_of_the_guest_xyz": "O -1.20 1.42 0.10; O 1.22 0.93 1.39; O -1.30 -0.80 -1.41; O 1.47 -1.49 0.09; Te -1.24 -1.47 1.75; Te 1.85 0.60 -1.85; O 1.18 -1.06 -2.74; Te 0.99 2.83 1.44; O -2.48 -0.11 2.36; Te 2.83 -1.49 1.40; O -0.04 -1.42 3.23; O 2.15 2.78 -0.64"}}}, "+1": {"mean_from_its_crystal_eV": {"r²SCAN": 1.64, "r²SCAN+rVV10": 1.59, "PBEsol": 1.77}, "mean_from_the_free_atom_eV": {"r²SCAN": -6.44, "r²SCAN+rVV10": -6.97, "PBEsol": -7.69, "HSE06": -5.98, "DD-PBE0": -5.99}, "r²SCAN_lowest_sites": {"cell 1": {"from_its_crystal_eV": 1.62, "charge_correction_in_that_eV": 0.07, "film's_bonds_changed": {"broken": {"Te–O": 5}, "made": {"Te–O": 5}}, "neighbours_Å": "O 2.00, O 2.00, O 2.01, O 2.07, O 2.16, Te 2.46", "guest's_Bader_charge_e": 1.44, "cell's_moment_μB": 1.0, "guest's_Hirshfeld_moment_μB": 0.77, "highest_filled_level": {"over_the_film's_valence_edge_eV": 0.93, "share_on_the_guest": 0.52}, "lowest_empty_level": {"over_the_film's_valence_edge_eV": 2.23, "share_on_the_guest": 0.57}, "atoms_within_3.6_Å_of_the_guest_xyz": "O 0.16 0.67 -1.88; O -0.48 -0.23 1.93; O 0.82 1.74 0.57; O -1.33 -1.58 -0.09; O -1.92 0.95 0.26; Te 2.13 -1.22 0.07; Te -2.39 -0.47 1.78; O 3.04 0.01 1.35; Te 1.26 1.91 2.49; Te -2.44 2.10 -1.34; O 0.67 -3.39 -0.71; O 3.12 -0.48 -1.59"}, "cell 2": {"from_its_crystal_eV": 1.67, "charge_correction_in_that_eV": 0.04, "film's_bonds_changed": {"broken": {"Te–O": 2}, "made": {"Te–O": 2}}, "neighbours_Å": "O 2.00, O 2.01, O 2.01, O 2.05, Te 2.46, O 2.48", "guest's_Bader_charge_e": 1.31, "cell's_moment_μB": 1.0, "guest's_Hirshfeld_moment_μB": 0.77, "highest_filled_level": {"over_the_film's_valence_edge_eV": 1.1, "share_on_the_guest": 0.55}, "lowest_empty_level": {"over_the_film's_valence_edge_eV": 2.7, "share_on_the_guest": 0.56}, "atoms_within_3.6_Å_of_the_guest_xyz": "O -1.68 0.60 0.89; O 1.64 -0.35 -1.10; O -0.56 -1.90 -0.33; O 0.63 1.92 -0.34; Te 0.58 -0.42 2.35; O -0.32 0.53 -2.40; Te 1.56 1.16 -2.48; O -0.42 -2.15 2.43; O 1.38 1.81 2.62; Te -3.27 1.26 0.18; Te -0.45 -3.38 0.88"}}}, "+2": {"mean_from_its_crystal_eV": {"r²SCAN": 1.69, "r²SCAN+rVV10": 1.61, "PBEsol": 1.61}, "mean_from_the_free_atom_eV": {"r²SCAN": -6.4, "r²SCAN+rVV10": -6.95, "PBEsol": -7.85, "HSE06": -5.95, "DD-PBE0": -5.99}, "r²SCAN_lowest_sites": {"cell 1": {"from_its_crystal_eV": 1.38, "charge_correction_in_that_eV": 0.08, "film's_bonds_changed": {"broken": {"Te–O": 26}, "made": {"Te–O": 25}}, "neighbours_Å": "O 1.98, O 2.00, O 2.00, O 2.13, O 2.17, O 2.29, Te 2.50", "guest's_Bader_charge_e": 1.55, "cell's_moment_μB": 0, "highest_filled_level": {"over_the_film's_valence_edge_eV": 1.46, "share_on_the_guest": 0.58}, "atoms_within_3.6_Å_of_the_guest_xyz": "O 0.98 0.03 1.72; O 1.46 1.24 -0.57; O -1.21 1.55 0.41; O 1.62 -1.35 -0.34; O -1.54 -0.73 1.34; O -0.92 0.12 -2.10; Te -1.21 -1.75 -1.31; Te -2.59 0.84 1.65; O -0.30 -3.19 -0.11; Te 3.18 0.55 -0.16; Te 0.25 -0.44 3.42"}, "cell 2": {"from_its_crystal_eV": 1.99, "charge_correction_in_that_eV": 0.22, "film's_bonds_changed": {"broken": {"Te–O": 6}, "made": {"Te–O": 3}}, "neighbours_Å": "O 1.87, O 1.98, O 2.01, O 2.08, O 2.19, Te 2.54", "guest's_Bader_charge_e": 1.64, "cell's_moment_μB": 2.0, "guest's_Hirshfeld_moment_μB": 1.32, "highest_filled_level": {"over_the_film's_valence_edge_eV": 0.55, "share_on_the_guest": 0.49}, "lowest_empty_level": {"over_the_film's_valence_edge_eV": 1.73, "share_on_the_guest": 0.5}, "atoms_within_3.6_Å_of_the_guest_xyz": "O -0.82 1.59 0.54; O 0.91 -1.76 -0.11; O -1.82 -0.84 -0.10; O 1.91 0.59 0.57; O 0.18 -0.70 2.06; Te -0.38 0.70 -2.42; Te 2.11 -0.56 2.05; O -2.30 0.58 -2.38; Te -1.30 0.51 3.18; O -0.53 2.63 -2.25"}}}, "+3": {"mean_from_its_crystal_eV": {"r²SCAN": 1.76, "r²SCAN+rVV10": 1.68, "PBEsol": 1.63}, "mean_from_the_free_atom_eV": {"r²SCAN": -6.32, "r²SCAN+rVV10": -6.88, "PBEsol": -7.83, "HSE06": -6.0, "DD-PBE0": -6.02}, "r²SCAN_lowest_sites": {"cell 1": {"from_its_crystal_eV": 1.17, "charge_correction_in_that_eV": 0.23, "film's_bonds_changed": {"broken": {"Te–O": 26}, "made": {"Te–O": 24}}, "neighbours_Å": "O 1.95, O 1.97, O 2.00, O 2.05, O 2.14, O 2.16, Te 2.58", "guest's_Bader_charge_e": 1.81, "cell's_moment_μB": 1.0, "guest's_Hirshfeld_moment_μB": 0.71, "highest_filled_level": {"over_the_film's_valence_edge_eV": 0.88, "share_on_the_guest": 0.58}, "lowest_empty_level": {"over_the_film's_valence_edge_eV": 2.03, "share_on_the_guest": 0.57}, "atoms_within_3.6_Å_of_the_guest_xyz": "O 0.94 0.00 1.71; O -1.14 1.54 0.43; O 1.46 1.24 -0.57; O 1.47 -1.35 -0.47; O -1.56 -0.74 1.27; O -0.70 0.03 -2.04; Te -1.32 -1.77 -1.34; Te -2.58 0.85 1.61; O -0.43 -3.16 -0.12; Te 3.19 0.55 -0.19; Te 0.21 -0.49 3.43"}, "cell 2": {"from_its_crystal_eV": 2.36, "charge_correction_in_that_eV": 0.35, "film's_bonds_changed": {"broken": {"Te–O": 5}, "made": {"Te–O": 1}}, "neighbours_Å": "O 1.99, O 2.00, O 2.03, O 2.03, O 2.05, O 2.23", "guest's_Bader_charge_e": 1.7, "cell's_moment_μB": 1.0, "guest's_Hirshfeld_moment_μB": 0.76, "highest_filled_level": {"over_the_film's_valence_edge_eV": 1.2, "share_on_the_guest": 0.59}, "lowest_empty_level": {"over_the_film's_valence_edge_eV": 2.1, "share_on_the_guest": 0.59}, "atoms_within_3.6_Å_of_the_guest_xyz": "O -1.88 0.14 0.64; O 0.65 -0.06 1.89; O 0.04 -2.03 0.07; O -1.11 0.13 -1.70; O -0.08 2.02 0.34; O 2.10 -0.28 -0.71; Te 1.81 1.41 -1.50; Te -2.69 1.19 -0.78; Te -0.95 2.22 2.05; Te 2.00 -1.35 2.12; Te -0.85 -2.96 -1.31"}}}, "+4": {"mean_from_its_crystal_eV": {"r²SCAN": 2.08, "r²SCAN+rVV10": 1.99, "PBEsol": 1.99}, "mean_from_the_free_atom_eV": {"r²SCAN": -6.0, "r²SCAN+rVV10": -6.57, "PBEsol": -7.47, "HSE06": -5.77, "DD-PBE0": -5.77}, "r²SCAN_lowest_sites": {"cell 1": {"from_its_crystal_eV": 1.78, "charge_correction_in_that_eV": 0.6, "film's_bonds_changed": {"broken": {"Te–O": 27}, "made": {"Te–O": 26}}, "neighbours_Å": "O 1.92, O 1.94, O 1.99, O 1.99, O 2.08, O 2.12", "guest's_Bader_charge_e": 2.07, "cell's_moment_μB": 2.0, "guest's_Hirshfeld_moment_μB": 1.38, "highest_filled_level": {"over_the_film's_valence_edge_eV": 0.26, "share_on_the_guest": 0.41}, "lowest_empty_level": {"over_the_film's_valence_edge_eV": 1.17, "share_on_the_guest": 0.58}, "atoms_within_3.6_Å_of_the_guest_xyz": "O 0.90 -0.03 1.70; O -1.10 1.56 0.36; O 1.44 1.24 -0.60; O 1.40 -1.33 -0.48; O -1.61 -0.73 1.10; O -0.70 0.00 -2.00; Te -1.35 -1.79 -1.46; Te -2.60 0.88 1.52; O -0.47 -3.13 -0.23; Te 3.19 0.58 -0.25; Te 0.17 -0.49 3.44"}, "cell 2": {"from_its_crystal_eV": 2.39, "charge_correction_in_that_eV": 0.77, "film's_bonds_changed": {"broken": {"Te–O": 4}, "made": {"Te–O": 1}}, "neighbours_Å": "O 1.96, O 1.97, O 1.99, O 2.00, O 2.00, O 2.10", "guest's_Bader_charge_e": 2.05, "cell's_moment_μB": 2.0, "guest's_Hirshfeld_moment_μB": 1.41, "highest_filled_level": {"over_the_film's_valence_edge_eV": 0.77, "share_on_the_guest": 0.56}, "lowest_empty_level": {"over_the_film's_valence_edge_eV": 1.74, "share_on_the_guest": 0.58}, "atoms_within_3.6_Å_of_the_guest_xyz": "O 0.01 -1.96 0.00; O -1.87 0.17 0.59; O 0.10 1.97 0.25; O 0.63 -0.05 1.90; O -0.99 0.25 -1.73; O 1.99 0.15 -0.66; Te -2.60 1.32 -0.82; Te 2.00 1.81 -1.58; Te -0.72 2.36 1.98; Te 2.13 -1.17 2.10; Te -0.84 -2.88 -1.44"}}}}, "doubts": ["Some of these results are doubtful; see the notes after them."], "notes_on_the_results": {"doubts": ["At charge +4 in cell 1, the state in PBEsol has a moment of about 0 μB, but the structure was found with 2."]}, "run_times": ["the guest's starting places, by geometry alone, 2 runs: 5 to 8 s each on 4 vCPUs (AMD EPYC 9755).", "relaxations with a learned potential, and not DFT, 24 runs (103 atoms): 5 to 19 s each on one shared H100.", "relaxations at each charge, in r²SCAN at the searches' cutoff, in our DFT code, 2 runs (103 atoms): 414 to 422 s each on one H100.", "relaxations at each charge, in r²SCAN at the searches' cutoff, in our DFT code, 13 runs (103 atoms): 1,094 to 3,223 s each on 4 vCPUs (AMD EPYC 9755).", "relaxations of the film with the guest taken out, in r²SCAN at the searches' cutoff, in our DFT code, 7 runs (102 atoms): 483 to 2,105 s each on 4 vCPUs (AMD EPYC 9755).", "single points in r²SCAN, with the search for lower states, in our DFT code, 7 runs (102 atoms): 76 to 349 s each on 8 vCPUs (AMD EPYC 9755).", "single points in r²SCAN, then r²SCAN+rVV10, then PBEsol, with the search for lower states, in our DFT code, 14 runs (102 to 103 atoms): 82 to 794 s each on 8 vCPUs (AMD EPYC, AMD EPYC 9755).", "single points in HSE06, then DD-PBE0, with the search for lower states, in our DFT code, 2 runs (102 atoms): 13 to 18 s each on one H200.", "single points in HSE06, then DD-PBE0, with the search for lower states, in our DFT code, 12 runs (103 atoms): 28 to 52 s each on one H100.", "the free atom in r²SCAN, in our DFT code (1 atoms): 30 s on 8 vCPUs (AMD EPYC).", "the free atom in r²SCAN+rVV10, in our DFT code (1 atoms): 38 s on 8 vCPUs (AMD EPYC).", "the free atom in PBEsol, in our DFT code (1 atoms): 22 s on 8 vCPUs (AMD EPYC).", "the free atom in HSE06, in our DFT code (1 atoms): 49 s on 8 vCPUs (AMD EPYC).", "the free atom in DD-PBE0, in our DFT code (1 atoms): 76 s on 8 vCPUs (AMD EPYC 9755).", "the guest's own crystal, relaxed in r²SCAN, in our DFT code (2 atoms): 19 s on 8 vCPUs (AMD EPYC).", "the guest's own crystal, relaxed in r²SCAN+rVV10, in our DFT code (2 atoms): 22 s on 8 vCPUs (AMD EPYC).", "the guest's own crystal, relaxed in PBEsol, in our DFT code (2 atoms): 13 s on 8 vCPUs (AMD EPYC)."]}